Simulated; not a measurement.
{"formula": "NaInNpS4", "space_group": "Imma", "property": "relaxed structure and formation energy", "method": {"name": "r²SCAN+rVV10", "program": "dft", "known_error": "On compounds of Pa to Cm in our tests, with or without rVV10, it missed over 50 measured formation enthalpies by 0.07 to 0.08 eV per atom and 147 volumes by 2.2% on average."}, "notes": ["A learned potential took the relaxation's first steps, and DFT finished it. No distortion of lower symmetry was looked for, except any that an order of spins or orbitals brings, so the crystal may be unstable against one.", "The values with spin–orbit coupling rest on a further run, with no atom moved and the spins started along c. All the others leave it out. With Pa to Cm we haven't tested the coupling's effect on the formation energy against measurement, and it can differ much between functionals and between programs.", "The hull is built from a list of measured and predicted phases of these elements, in the same method. Most of those were relaxed by a learned potential and then loosely by DFT, which in a few left the potential's cell as it was.", "In our tests the cohesive energies of Th to Cm missed by up to 1 eV per atom.", "A label such as S1 counts that element's sites, in the structure's order.", "The formation energy is relative to bcc Na, fcc In, α-Np and orthorhombic S₈.", "Our list of phases has no other structure of this formula, so none was compared.", "A partly filled 5f shell has several states in r²SCAN, and a calculation can end in one that is up to 0.1 eV per atom above the lowest, with another gap and another ranking of the magnetic orders.", "The moments on neptunium are the spins alone, without the orbital moment, which opposes the spin and is usually as large or larger. The real moments on neptunium, and their order, may be quite different, or they may vanish.", "Neptunium has no stable isotope, so this crystal is radioactive.", "r²SCAN+rVV10 can choose the wrong magnetic order, or give one to a crystal that really has none."], "structure": {"cell": {"a": 7.712, "b": 8.261, "c": 11.079}, "sites": [["Na", "4e", 0, 0.25, 0.6422], ["In", "4c", 0.25, 0.25, 0.25], ["Np", "4a", 0, 0, 0], ["S", "8h", 0, 0.0365, 0.2447], ["S", "8i", 0.2265, 0.25, 0.0047]], "relaxed_in": "r²SCAN+rVV10", "before_relaxation": {"source": "a calculated one from the Alexandria database", "space_group": "Imma", "cell": {"a": 7.803, "b": 8.219, "c": 11.401}, "sites": [["Na", "4e", 0, 0.25, 0.6375], ["In", "4c", 0.25, 0.25, 0.25], ["Np", "4a", 0, 0, 0], ["S", "8h", 0, 0.0354, 0.2394], ["S", "8i", 0.2221, 0.25, 0.0057]]}}, "values": {"formation_energy_eV_per_atom": -1.348, "energy_above_hull_meV_per_atom": 87, "cohesive_energy_eV_per_atom": 4.35, "band_gap_eV": 1.14, "gap_is_direct": true, "least_direct_gap_eV": 1.14, "density_g_per_cm3": 4.73, "volume_Å3_per_atom": 25.21, "magnetic_order": "antiferromagnetic", "kind_of_order_is_decided_in_this_method": true, "net_moment_μB_per_formula_unit": 0.0, "formation_energy_with_spin_orbit_eV_per_atom": -1.343, "band_gap_with_spin_orbit_eV": 1.08, "dimensions_of_bonding": 3, "is_polar": false, "nearest_neighbours_Å": {"In–S": 2.61, "Na–S": 2.66, "Np–S": 2.71}, "neighbours": {"Na": "4 S (2 at 2.66 and 2 at 2.68 Å) [NaS₄ tetrahedron, angles 105 to 124°]", "In": "6 S (4 at 2.61 and 2 at 2.72 Å) [InS₆ octahedron, angles 85 to 95°]", "Np": "6 S (4 at 2.71 and 2 at 2.73 Å) [NpS₆ octahedron, angles 80 to 100°]", "S1": "2 In at 2.61 Å, 1 Na at 2.68 Å and 1 Np at 2.73 Å", "S2": "1 Na at 2.66 Å, 2 Np at 2.71 Å and 1 In at 2.72 Å"}, "shortest_distances_of_other_pairs_Å": {"In–In": 3.86, "In–Np": 3.96}, "lowest_mixture_of_other_formulas": [{"formula": "NaInS2", "space_group": "R-3m", "share_of_atoms": 0.571, "formation_energy_eV_per_atom": -1.121, "structure_is_from": "the Materials Project"}, {"formula": "Np3S5", "space_group": "Pnma", "share_of_atoms": 0.286, "formation_energy_eV_per_atom": -2.07, "structure_is_from": "the Materials Project"}, {"formula": "NpS3", "space_group": "P2_1/m", "share_of_atoms": 0.143, "formation_energy_eV_per_atom": -1.421, "structure_is_by_analogy": true}], "energy_above_that_mixture_meV_per_atom": 87}, "notes_on_the_results": {"notes": ["Through its 4 S, Na shares corners with 6 In and 6 Np. Through its 6 S, In shares edges with 2 In and 4 Np, and corners with 6 Na. Through its 6 S, Np shares edges with 4 In and 2 Np, and corners with 6 Na.", "Its gap is called direct or indirect in the zone of the magnetic cell, which is twice as large as the crystal's primitive cell and folds its bands. r²SCAN puts the filled 5f levels of neptunium too high and the empty ones too low, so the real gap may be much wider than r²SCAN's."]}, "run_times": {"relaxation_and_ground_state": ["The learned potential PET-OMat, first guess at the structure, which DFT may not use (14 atoms): 10 s on 4 vCPUs (AMD EPYC).", "r²SCAN+rVV10 single point, 2 runs (14 atoms): 64 s (72 k-points, light settings) and 7.4 min (3×3×3 k-mesh, spin-polarised) on 4 vCPUs (Intel Xeon).", "r²SCAN+rVV10 single point, 11 runs (spin-polarised): from 39 s (14 atoms, 4×4×4 k-mesh, light settings) to 7.3 min (28 atoms, 64 k-points) on 16 vCPUs, summing to 28 min.", "r²SCAN+rVV10 relaxation, 2 runs (spin-polarised): 3.4 min (14 atoms, 72 k-points, 8 steps) and 23 min (28 atoms, 15 k-points, 7 steps) on 16 vCPUs (Intel Xeon).", "r²SCAN+rVV10 relaxation, with its SCF unconverged (28 atoms, 15 k-points, spin-polarised): 13 min on 16 vCPUs (Intel Xeon).", "r²SCAN+rVV10 single point with band energies, 3 runs (28 atoms, spin-polarised): from 5.9 min (15 k-points, bands at 11 k-points) to 9.7 min (64 k-points, bands at 60 k-points) on 16 vCPUs (Intel Xeon), summing to 24 min.", "r²SCAN+rVV10+SOC single point with band energies (28 atoms, 15 k-points, bands at 11 k-points): 11 min on 16 vCPUs (Intel Xeon).", "Together these used 28 vCPU-hours."]}}